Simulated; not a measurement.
{"formula": "Hg2TcBr8", "space_group": "C2/m", "property": "effective masses", "method": {"name": "r²SCAN+rVV10 without spin–orbit coupling or phonons, as the bare bands' conductivity masses, averaged over each edge's carriers at 300 K", "program": "The DFT code and BoltzTraP2 26.3.1"}, "notes": ["The layers lie in the bc plane.", "A carrier's mass is the harmonic mean over directions.", "The distance to the next band is the least at one k-point, among the states within 0.1 eV of the edge.", "The masses are averaged over magnetic domains.", "Spin–orbit coupling on its heavy atoms can change the masses markedly.", "The moments are held in their order, which a real crystal may have lost at 300 K. Another order, even of nearly the same energy, can halve or double a heavy mass.", "The remaining notes are on the crystal's structure and ground state.", "Without a U, the gap in r²SCAN+rVV10 of a compound with moments on an open d shell can be several times too narrow.", "r²SCAN+rVV10 can choose the wrong magnetic order, or give one to a crystal that really has none."], "caution": "Some of these results are doubtful; see the notes after them.", "structure": {"cell": {"a": 12.351, "b": 8.105, "c": 6.665, "beta": 89.62}, "sites": [["Hg", "4h", 0, -0.2809, 0.5], ["Tc", "2a", 0, 0, 0], ["Br", "4i", 0.1222, 0, 0.6954], ["Br", "4i", 0.3592, 0, 0.3452], ["Br", "8j", 0.1183, 0.22, 0.1503]], "relaxed_in": "r²SCAN+rVV10", "starting_structure": "a calculated one from the Alexandria database"}, "values": {"electron_mass_mₑ": 17, "electron_masses_by_direction_mₑ": {"at 12° from a": 14, "along b": 16, "at 12° from the normal to the ab plane": 21}, "electron_mass_within_layers_mₑ": 18, "electron_density_of_states_mass_mₑ": 11, "effective_density_of_conduction_states_at_300_K_per_cm3": 9.6e+20, "distance_to_the_next_conduction_band_of_its_spin_eV": 0.0, "hole_mass_mₑ": 3.1, "hole_masses_by_direction_mₑ": {"at 3° from [101]": 1.2, "along b": 9.1, "at 26° from the normal to the ab plane": 15}, "hole_mass_within_layers_mₑ": 6.3, "hole_density_of_states_mass_mₑ": 5.4, "effective_density_of_valence_states_at_300_K_per_cm3": 3.1e+20, "distance_to_the_next_valence_band_of_its_spin_eV": 0.02}, "ground_state": {"method": "r²SCAN+rVV10", "program": "dft", "energy_above_hull_meV_per_atom": 25, "magnetic_order": "antiferromagnetic"}, "notes_on_the_results": {"notes": ["The magnetic cell is twice as large as the crystal's primitive cell. That folds the bands, so the next band can be the same one, brought from another wavevector."], "on_the_method": {"known_error": "We have no test on magnets or on bands as narrow as its electrons' and holes', whose masses depend strongly on the functional, and whose real carriers often hop as small polarons."}}, "run_times": {"this_property": ["r²SCAN+rVV10 single point with band energies, 7 runs (22 atoms, 64 k-points, spin-polarised): from 36 s (bands at 1 k-point) to 4.2 min (bands at 320 k-points) on 16 vCPUs, summing to 11 min.", "BoltzTraP2, band interpolation and Boltzmann transport (22 atoms, 26 bands, 656 irreducible k-points): 44 s on 4 vCPUs (Intel Xeon).", "Together these used 2.9 vCPU-hours."]}}